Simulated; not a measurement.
{"formula": "WFe3Pd12", "space_group": "P4/mmm", "property": "relaxed structure and formation energy", "method": {"name": "r²SCAN", "program": "dft", "known_error": "On magnetic metals in our tests, it missed measured formation enthalpies by 0.08 eV per atom and volumes by 2% on average. Its competing phases and elements may have used any of our builds. Put on one zero, their energies agreed within 0.13 meV per atom in nine of ten, but about one magnetic run in fifty ended in another state."}, "notes": ["A learned potential took the relaxation's first steps, and DFT finished it. No distortion of lower symmetry was looked for, except any that an order of spins or orbitals brings, so the crystal may be unstable against one.", "The values with spin–orbit coupling rest on a further run, with no atom moved and the spins started along c. All the others leave it out.", "The hull is built from a list of measured and predicted phases of these elements, in the same method. Most of those were relaxed by a learned potential and then loosely by DFT, which in a few left the potential's cell as it was.", "In our tests the cohesive energies of 22 transition metals missed by 0.4 eV per atom on average, and a compound carries its elements' errors in proportion.", "The states at the Fermi level are averaged over about 0.1 eV.", "A label such as Fe1 counts that element's sites, in the structure's order.", "The formation energy is relative to bcc W, ferromagnetic bcc Fe and fcc Pd (ferromagnetic in r²SCAN, unlike the real metal; the moments lower that metal by about 10 meV per Pd atom).", "Our list of phases has no other structure of this formula, so none was compared.", "r²SCAN puts the magnetic metals Cr, Fe and Co too low in energy beside many of their compounds, so one that has been made can seem unstable, most of all where that element is among its competing phases. In our tests, the formation energies of CoSb, Co₂P, Zr₂Co, HfCo₂, FeGe, FeSi and Cr₃Si lay about 0.1 to 0.2 eV per atom above measured ones, but those of Pt's alloys with Cr or Fe (CrPt₃, FePt, FePt₃ and Fe₃Pt) lay about as far below.", "r²SCAN can give a metal moments that are too large, or that the real one lacks, and can choose the wrong order."], "caution": "Some of these results are doubtful; see the notes after them.", "structure": {"cell": {"a": 3.865, "c": 15.591}, "sites": [["W", "1a", 0, 0, 0], ["Fe", "1b", 0, 0, 0.5], ["Fe", "2g", 0, 0, 0.2581], ["Pd", "1c", 0.5, 0.5, 0], ["Pd", "1d", 0.5, 0.5, 0.5], ["Pd", "2h", 0.5, 0.5, 0.2486], ["Pd", "4i", 0, 0.5, 0.1224], ["Pd", "4i", 0, 0.5, 0.3747]], "relaxed_in": "r²SCAN", "before_relaxation": {"source": "a calculated one from the Alexandria database", "space_group": "P4/mmm", "cell": {"a": 3.909, "c": 15.63}, "sites": [["W", "1a", 0, 0, 0], ["Fe", "1b", 0, 0, 0.5], ["Fe", "2g", 0, 0, 0.2569], ["Pd", "1c", 0.5, 0.5, 0], ["Pd", "1d", 0.5, 0.5, 0.5], ["Pd", "2h", 0.5, 0.5, 0.2496], ["Pd", "4i", 0, 0.5, 0.1233], ["Pd", "4i", 0, 0.5, 0.3752]]}}, "values": {"formation_energy_eV_per_atom": -0.113, "energy_above_hull_meV_per_atom": 31, "cohesive_energy_eV_per_atom": 4.56, "band_gap_eV": 0.0, "states_at_fermi_level_per_eV_per_atom": 0.38, "unenhanced_sommerfeld_coefficient_mJ_per_K2_per_mol_of_atoms": 0.89, "density_g_per_cm3": 11.61, "volume_Å3_per_atom": 14.55, "magnetic_order": "antiferromagnetic", "kind_of_order_is_decided_in_this_method": true, "net_moment_μB_per_formula_unit": 0.0, "formation_energy_with_spin_orbit_eV_per_atom": -0.11, "band_gap_with_spin_orbit_eV": 0.0, "states_at_fermi_level_with_spin_orbit_per_eV_per_atom": 0.39, "dimensions_of_bonding": 3, "is_polar": false, "nearest_neighbours_Å": {"Fe–Pd": 2.65, "Pd–Pd": 2.72, "W–Pd": 2.72}, "neighbours": {"W": "12 Pd (8 at 2.72 and 4 at 2.73 Å) [cuboctahedron]", "Fe1 and Fe2": "12 Pd at 2.65 to 2.87 Å [cuboctahedron]", "Pd1": "8 Pd at 2.72 Å and 4 W at 2.73 Å [cuboctahedron]", "Pd2 and Pd3": "4 Fe at 2.73 to 2.74 Å and 8 Pd at 2.75 to 2.76 Å [cuboctahedron]", "Pd4": "2 W at 2.72 Å, 8 Pd (2 at 2.72, 4 at 2.73 and 2 at 2.76 Å) and 2 Fe at 2.87 Å [cuboctahedron]", "Pd5": "4 Fe (2 at 2.65 and 2 at 2.75 Å) and 8 Pd (4 at 2.73, 2 at 2.75 and 2 at 2.76 Å) [cuboctahedron]"}, "shortest_distances_of_other_pairs_Å": {"Fe–Fe": 3.77, "W–W": 3.86}, "lowest_mixture_of_other_formulas": [{"formula": "Fe2Pd7", "space_group": "Fmmm", "share_of_atoms": 0.844, "formation_energy_eV_per_atom": -0.157, "structure_is_by_analogy": true}, {"formula": "WPd8", "space_group": "I4/mmm", "share_of_atoms": 0.105, "formation_energy_eV_per_atom": -0.107, "structure_is_from": "Alexandria"}, {"formula": "W", "share_of_atoms": 0.051}], "energy_above_that_mixture_meV_per_atom": 31}, "notes_on_the_results": {"notes": ["In its magnetic order, a distortion strains the crystal by up to 0.4%, which is averaged out in the structure that is given."]}, "run_times": {"relaxation_and_ground_state": ["The learned potential PET-OMat, first guess at the structure, which DFT may not use (16 atoms): 8 s on 4 vCPUs (Intel Xeon).", "r²SCAN single point, 7 runs (16 atoms): from 17 s (196 k-points, light settings) to 58 s (196 k-points, spin-polarised, light settings) on 4 vCPUs (Intel Xeon), summing to 4.7 min.", "r²SCAN single point, 16 runs (spin-polarised): from 25 s (32 atoms, 100 k-points, light settings) to 2.7 min (32 atoms, 432 k-points) on 16 vCPUs, summing to 14 min.", "r²SCAN relaxation, 3 runs (spin-polarised, 5 steps): from 16 s (16 atoms, 196 k-points) to 69 s (32 atoms, 80 k-points) on 16 vCPUs (Intel Xeon), summing to 1.8 min.", "r²SCAN single point with band energies (32 atoms, 432 k-points, bands at 112 k-points, spin-polarised): 4.7 min on 16 vCPUs (Intel Xeon).", "r²SCAN single point with density of states (32 atoms, 40 k-points, 320-point k-mesh for the density of states, spin-polarised): 1.7 min on 16 vCPUs (Intel Xeon).", "r²SCAN+SOC single point with density of states (32 atoms, 40 k-points, 320-point k-mesh for the density of states): 8.6 min on 16 vCPUs (Intel Xeon).", "Together these used 8.6 vCPU-hours."]}}